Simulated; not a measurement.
{"material": "amorphous SiO₂/largely crystalline HfO₂ with an oxide layer of 75% Nb and 25% Ca", "family": "dipole layers between amorphous silica and largely crystalline hafnia", "design": {"dopant": "Ca", "codopant": "Nb", "share": 75}, "added_cations_1e14_per_cm2": {"Ca": 1.81, "Nb": 5.44}, "method": "Learned potentials made this structure. NEP89 quenched the two films, and PET-MAD relaxed them, and then, with every mass set to 25 u, melted the middle of the stack at 5000 K, held it at 3200 K for 4.5 ps, cooled it to 1400 K in 9 ps and then to 100 K, and relaxed it. r²SCAN at 500 eV (PAW, Γ point, dipole correction) then relaxed it for up to 12 steps, towards 0.12 eV/Å. Atoms tagged 0 stayed where the potentials put them, and those tagged 2 moved as one body. The undoped stacks' and crystalline oxides' values were calculated beforehand in the DFT code, with the same PAW files. A threshold shift is the vacuum step of a blank, which is the same stack with a layer of HfO₂, less this stack's.", "check_against_measurements": "This method missed its check: for six elements, differences between mean shifts were 0.32 V off, where 0.25 was allowed and predicting no change gives 0.44. That supports a large change's direction, and not its size. The other quantities are unchecked. No measured shift was compared for Ca. No measured shift was compared for Nb.", "limits": "There is no silicon channel, gate metal or fixed charge, and the layer was put at the interface by hand. The potentials have no explicit long-range electrostatics. PET-MAD's energies favour large dipoles more than r²SCAN's do, so it probably exaggerates differences between layers. The slab's free faces can set its gap. The melt's height is fixed by an assumed volume for each oxide, which the added thickness mostly repeats.", "note": "This is one small glass. Its step scatters from glass to glass by 0.6 to 1.2 V, depending on the layer, so only the mean of many is a prediction. A state's shares are as the DFT code divides it among the atoms, and another division would give other shares.", "zero_of_the_shifts": "The blank only adds HfO₂ to HfO₂, which should shift nothing, yet its vacuum step lies 0.26 ± 0.05 V from that of the stack with no layer, for an unknown cause. So the zero of these shifts is unsure by about that much, and those from the blank were mostly more negative than the measured ones.", "threshold_shift_of_all_cells_V": {"mean": -0.289, "standard_error": 0.073, "cells": 126, "mean_from_the_stack_with_no_layer": -0.029}, "r2SCAN": {"vacuum_step_hafnia_less_silica_eV": -1.044, "slab_gap_eV": 3.053, "highest_filled_state_shares": {"Si": 0.0, "O": 0.95, "Hf": 0.05, "Nb": 0.0, "Ca": 0.0}, "lowest_empty_state_shares": {"Si": 0.0, "O": 0.28, "Hf": 0.03, "Nb": 0.68, "Ca": 0.0}, "threshold_shift_V": 0.192, "largest_force_left_eV_per_angstrom": 0.071, "dopants": {"Ca": {"effective_coordination_number": 4.78, "oxygen_bond_angstrom": 2.33, "share_of_its_oxygens_on_Si": 0.18, "share_of_its_oxygens_on_Hf": 0.36}, "Nb": {"effective_coordination_number": 4.22, "oxygen_bond_angstrom": 1.892, "share_of_its_oxygens_on_Si": 0.05, "share_of_its_oxygens_on_Hf": 0.55}}, "Si_O_Si_bridges": 46, "oxygens_on_one_Si": 4, "O_O_bonds": 0}, "structure_from_the_learned_potentials": {"cell_angstrom": [10.5, 10.5, 30.0], "elements": "Si O Si O O O O O O Si O O O O Si Si O Si O Si O O O O Si O Si Si O O Si O O Si Si Si O O O Si O Si O O O Si Si Si Si O O O O O O O O O O O Si Si O O Si O O Si O O O O O O O Hf Hf O O Hf O O O Hf O O Hf O Hf O O Hf O Hf O O Hf Hf O O Hf O O Hf O O O O Hf Hf Hf O O O O O Hf O Hf O O O O O O O O Hf Hf O O O Hf Hf Hf O O O O O O Hf Hf O O O O Nb Nb O O O Ca O O Nb O Nb O O O Nb O O O Ca O O Nb", "tags": "0001010000110101000111100111100111110110010100100001100100011101111000111121211111212121212121111122121121212222111221222221121112212212122212221111111111111111111111111", "positions_angstrom": [[9.522, 5.212, 6.685], [1.116, 10.161, 7.896], [8.882, 2.516, 6.679], [2.258, 8.875, 11.634], [2.77, 6.05, 5.853], [8.365, 3.018, 12.662], [8.828, 3.955, 5.902], [6.67, 3.954, 9.251], [2.35, 8.626, 5.971], [1.227, 9.735, 6.306], [0.06, 7.763, 12.6], [9.071, 5.591, 12.734], [7.623, 1.512, 6.411], [4.402, 8.445, 10.215], [9.323, 7.994, 6.625], [3.436, 4.448, 9.411], [2.025, 3.406, 5.59], [4.542, 7.228, 9.136], [2.175, 1.933, 7.641], [3.262, 1.162, 12.793], [8.708, 1.249, 10.673], [1.004, 1.822, 10.005], [2.62, 2.515, 12.123], [5.944, 7.46, 8.317], [6.15, 8.318, 6.937], [4.003, 0.228, 11.703], [9.099, 7.168, 12.246], [10.05, 7.872, 9.721], [2.842, 0.05, 9.523], [8.635, 5.38, 8.053], [1.447, 2.0, 6.184], [7.21, 9.635, 10.917], [6.339, 2.127, 11.196], [7.092, 9.466, 12.572], [9.302, 4.168, 11.998], [1.484, 2.992, 11.054], [1.71, 0.561, 5.463], [4.304, 3.128, 9.783], [5.746, 9.393, 13.428], [3.375, 7.465, 6.421], [9.518, 6.581, 5.843], [7.757, 1.721, 11.905], [7.717, 8.217, 6.517], [4.315, 5.768, 9.784], [3.365, 7.484, 8.047], [2.111, 4.739, 6.567], [1.474, 7.46, 11.781], [8.258, 4.146, 9.028], [6.875, 0.624, 7.578], [3.033, 4.495, 7.862], [9.944, 7.774, 8.131], [7.796, 0.471, 12.987], [0.35, 3.62, 12.083], [5.924, 9.937, 7.03], [8.842, 2.826, 8.276], [9.808, 9.449, 10.104], [4.935, 7.755, 5.966], [0.576, 4.932, 7.065], [10.242, 9.147, 5.937], [0.957, 7.249, 10.208], [8.433, 10.287, 10.01], [5.831, 2.643, 9.727], [5.98, 1.523, 8.57], [8.896, 7.128, 10.618], [3.371, 9.603, 10.724], [8.99, 4.297, 10.436], [1.72, 7.238, 16.51], [1.67, 0.915, 8.793], [10.326, 1.927, 6.307], [8.086, 10.448, 8.423], [2.065, 4.258, 10.246], [2.224, 6.279, 12.497], [5.002, 1.17, 20.805], [6.861, 0.278, 15.402], [1.452, 4.708, 24.532], [1.397, 10.421, 19.117], [8.457, 6.153, 23.002], [9.749, 3.818, 18.31], [8.397, 1.185, 20.863], [10.272, 7.69, 20.372], [8.555, 3.702, 20.624], [3.205, 1.111, 18.958], [6.7, 2.317, 22.526], [10.315, 2.621, 20.393], [1.446, 2.264, 24.47], [3.146, 9.302, 15.395], [3.201, 3.56, 24.109], [1.47, 6.514, 20.848], [6.702, 3.567, 24.113], [1.45, 1.157, 20.867], [4.955, 9.959, 24.529], [3.161, 2.573, 20.42], [10.199, 7.56, 22.511], [3.127, 7.715, 20.362], [8.527, 2.345, 16.137], [1.529, 8.988, 20.557], [8.53, 10.406, 19.248], [4.963, 10.486, 18.975], [6.705, 10.287, 22.716], [8.458, 9.965, 24.527], [6.695, 2.517, 20.402], [3.205, 5.031, 22.717], [1.495, 3.63, 20.294], [6.75, 7.858, 20.473], [10.202, 10.286, 22.705], [6.68, 4.024, 18.898], [3.2, 2.31, 22.521], [8.465, 8.944, 20.716], [4.955, 0.902, 23.007], [10.205, 8.814, 24.095], [1.453, 0.898, 22.994], [10.194, 2.314, 22.515], [3.336, 3.896, 15.498], [3.75, 3.735, 18.487], [1.523, 2.459, 17.144], [8.453, 2.272, 24.478], [4.955, 6.15, 23.006], [6.645, 6.52, 18.745], [3.207, 8.812, 24.099], [6.715, 7.565, 22.52], [3.209, 7.558, 22.516], [3.207, 10.283, 22.708], [4.949, 4.711, 24.537], [10.219, 9.147, 18.916], [4.956, 8.966, 20.341], [1.455, 7.517, 24.464], [3.061, 9.072, 18.554], [4.936, 10.414, 15.051], [8.428, 5.123, 19.208], [8.465, 7.521, 24.477], [6.704, 5.038, 22.723], [6.707, 1.086, 18.904], [8.453, 0.906, 23.0], [1.454, 6.145, 22.998], [4.989, 5.151, 19.281], [4.948, 2.268, 24.483], [8.346, 6.379, 20.863], [4.96, 7.518, 24.475], [8.454, 4.715, 24.534], [10.204, 5.032, 22.713], [4.896, 3.726, 20.723], [6.71, 8.815, 24.105], [10.201, 3.561, 24.105], [1.456, 9.959, 24.52], [5.189, 9.362, 17.028], [6.962, 9.018, 18.72], [10.205, 1.203, 18.953], [8.649, 0.543, 15.543], [1.176, 10.313, 15.16], [9.736, 6.594, 18.723], [7.833, 7.619, 16.206], [4.872, 6.933, 16.418], [10.036, 8.0, 16.904], [8.789, 10.251, 17.136], [7.988, 8.14, 12.917], [10.266, 3.083, 16.613], [10.042, 9.474, 14.897], [3.278, 7.974, 16.932], [0.12, 1.426, 15.261], [4.346, 1.447, 13.93], [3.634, 6.633, 18.681], [6.405, 7.808, 17.211], [1.999, 0.435, 13.528], [4.432, 1.308, 16.592], [0.119, 4.402, 15.493], [1.866, 4.736, 13.952], [1.266, 10.162, 16.995], [5.01, 6.434, 20.884], [3.348, 2.79, 16.89]]}, "structure_after_r2SCAN": {"cell_angstrom": [10.5, 10.5, 30.0], "elements": "Si O Si O O O O O O Si O O O O Si Si O Si O Si O O O O Si O Si Si O O Si O O Si Si Si O O O Si O Si O O O Si Si Si Si O O O O O O O O O O O Si Si O O Si O O Si O O O O O O O Hf Hf O O Hf O O O Hf O O Hf O Hf O O Hf O Hf O O Hf Hf O O Hf O O Hf O O O O Hf Hf Hf O O O O O Hf O Hf O O O O O O O O Hf Hf O O O Hf Hf Hf O O O O O O Hf Hf O O O O Nb Nb O O O Ca O O Nb O Nb O O O Nb O O O Ca O O Nb", "tags": "0001010000110101000111100111100111110110010100100001100100011101111000111121211111212121212121111122121121212222111221222221121112212212122212221111111111111111111111111", "positions_angstrom": [[9.522, 5.212, 6.685], [1.116, 10.161, 7.896], [8.882, 2.516, 6.679], [2.297, 8.878, 11.628], [2.77, 6.05, 5.853], [8.386, 3.022, 12.646], [8.828, 3.955, 5.902], [6.67, 3.954, 9.251], [2.35, 8.626, 5.971], [1.227, 9.735, 6.306], [0.114, 7.728, 12.583], [9.072, 5.594, 12.727], [7.623, 1.512, 6.411], [4.423, 8.455, 10.202], [9.323, 7.994, 6.625], [3.438, 4.451, 9.407], [2.025, 3.406, 5.59], [4.542, 7.228, 9.136], [2.175, 1.933, 7.641], [3.289, 1.182, 12.737], [8.726, 1.273, 10.632], [1.01, 1.822, 10.005], [2.658, 2.556, 12.091], [5.944, 7.46, 8.317], [6.15, 8.318, 6.937], [4.062, 0.247, 11.669], [9.141, 7.164, 12.236], [10.08, 7.889, 9.715], [2.852, 0.061, 9.52], [8.635, 5.38, 8.053], [1.447, 2.0, 6.184], [7.249, 9.634, 10.897], [6.354, 2.125, 11.189], [7.167, 9.48, 12.55], [9.32, 4.177, 11.99], [1.492, 3.003, 11.035], [1.71, 0.561, 5.463], [4.305, 3.13, 9.78], [5.826, 9.444, 13.415], [3.375, 7.465, 6.421], [9.518, 6.581, 5.843], [7.787, 1.733, 11.873], [7.717, 8.217, 6.517], [4.316, 5.77, 9.786], [3.365, 7.484, 8.047], [2.111, 4.739, 6.567], [1.522, 7.457, 11.75], [8.258, 4.146, 9.028], [6.875, 0.624, 7.578], [3.033, 4.495, 7.862], [9.944, 7.774, 8.131], [7.888, 0.475, 12.937], [0.364, 3.622, 12.069], [5.924, 9.937, 7.03], [8.842, 2.826, 8.276], [9.846, 9.469, 10.098], [4.935, 7.755, 5.966], [0.576, 4.932, 7.065], [10.242, 9.147, 5.937], [0.994, 7.271, 10.182], [8.465, 10.297, 9.996], [5.832, 2.644, 9.724], [5.98, 1.523, 8.57], [8.935, 7.137, 10.611], [3.398, 9.614, 10.714], [9.004, 4.302, 10.428], [1.877, 7.333, 16.404], [1.67, 0.915, 8.793], [10.326, 1.927, 6.307], [8.086, 10.448, 8.423], [2.057, 4.272, 10.224], [2.3, 6.276, 12.428], [5.172, 1.307, 20.68], [6.985, 0.458, 15.324], [1.629, 4.857, 24.418], [1.558, 10.547, 19.001], [8.634, 6.302, 22.888], [9.949, 3.95, 18.204], [8.576, 1.328, 20.747], [10.444, 7.819, 20.269], [8.742, 3.842, 20.524], [3.364, 1.236, 18.85], [6.877, 2.466, 22.412], [10.495, 2.754, 20.281], [1.622, 2.413, 24.356], [3.264, 9.42, 15.325], [3.378, 3.709, 23.995], [1.65, 6.658, 20.728], [6.879, 3.716, 23.999], [1.616, 1.299, 20.749], [5.132, 10.107, 24.415], [3.33, 2.704, 20.316], [10.376, 7.709, 22.397], [3.298, 7.857, 20.248], [8.712, 2.464, 16.063], [1.706, 9.133, 20.452], [8.695, 10.529, 19.145], [5.132, 10.635, 18.826], [6.882, 10.436, 22.602], [8.635, 10.114, 24.413], [6.871, 2.642, 20.295], [3.382, 5.18, 22.603], [1.672, 3.77, 20.183], [6.92, 7.988, 20.356], [10.378, 10.435, 22.591], [6.854, 4.136, 18.803], [3.377, 2.459, 22.407], [8.62, 9.084, 20.614], [5.132, 1.05, 22.893], [10.382, 8.963, 23.981], [1.63, 1.047, 22.88], [10.371, 2.463, 22.401], [3.575, 3.954, 15.427], [3.921, 3.852, 18.388], [1.718, 2.515, 17.023], [8.63, 2.421, 24.364], [5.132, 6.298, 22.892], [6.82, 6.618, 18.635], [3.383, 8.961, 23.985], [6.892, 7.714, 22.406], [3.386, 7.707, 22.402], [3.384, 10.432, 22.594], [5.126, 4.859, 24.423], [10.38, 9.273, 18.827], [5.131, 9.1, 20.18], [1.631, 7.666, 24.35], [3.192, 9.178, 18.427], [5.059, 10.499, 15.022], [8.607, 5.242, 19.11], [8.642, 7.67, 24.363], [6.881, 5.186, 22.609], [6.882, 1.202, 18.8], [8.63, 1.054, 22.886], [1.631, 6.293, 22.884], [5.165, 5.265, 19.188], [5.125, 2.416, 24.369], [8.519, 6.514, 20.749], [5.137, 7.667, 24.361], [8.631, 4.864, 24.42], [10.381, 5.18, 22.599], [5.068, 3.863, 20.631], [6.887, 8.964, 23.991], [10.377, 3.71, 23.991], [1.633, 10.107, 24.406], [5.336, 9.429, 16.928], [7.153, 9.116, 18.578], [10.368, 1.334, 18.828], [8.781, 0.663, 15.444], [1.271, 10.381, 15.06], [9.91, 6.718, 18.626], [7.999, 7.704, 16.086], [5.046, 7.023, 16.295], [10.187, 8.123, 16.831], [8.936, 10.373, 17.035], [8.049, 8.154, 12.907], [10.459, 3.174, 16.529], [10.128, 9.566, 14.81], [3.44, 8.049, 16.838], [0.278, 1.521, 15.162], [4.307, 1.488, 13.931], [3.816, 6.756, 18.569], [6.58, 7.879, 17.101], [2.0, 0.43, 13.371], [4.676, 1.38, 16.606], [0.313, 4.467, 15.382], [2.08, 4.706, 13.869], [1.371, 10.249, 16.898], [5.186, 6.573, 20.77], [3.547, 2.859, 16.822]]}, "run_times": ["melt and quench of 2 cells with the learned potential PET-MAD, 64 runs (169 atoms): 3,051 to 6,367 s each on 4 vCPUs (AMD EPYC).", "r²SCAN relaxation, 128 runs (169 atoms): 98 to 828 s each on 16 vCPUs (AMD EPYC, Intel Xeon).", "HSE06 single point, 3 runs (169 atoms): 492 to 898 s each on 16 vCPUs (AMD EPYC, Intel Xeon)."]}